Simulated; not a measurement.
{"formula": "MgCuAs", "space_group": "P4/nmm", "property": "point defect", "of": {"defect": "interstitial As"}, "method": {"name": "HSE06 supercell at one k-point, with the atoms held where r²SCAN left them after a search in PBEsol, and corrected for its size", "program": "VASP 6.6.1, with our DFT code for the band gap and the permittivities, and pydefect 0.10.1 for the correction"}, "notes": ["Charges from −1 to −3 were calculated, in a supercell of 48 atoms whose images lie 10.1 Å apart. There, at one mean-value k-point, away from Γ, VASP relaxed eight defect structures with PBEsol, and then, with r²SCAN, the best at each charge that the defect held. A relaxation stops, often at its first step in the second functional, once it is predicted to gain under 4 meV more in the first or 8 meV in the second, and that gain is counted. One that runs out of steps may have up to 50 meV left. The size correction (after Kumagai and Oba) uses a static permittivity of 22 to 26 by axis, from our DFT code's perturbation theory with r²SCAN. That functional gives this crystal a direct gap of only 0.12 eV, so the permittivity is a rough one, from a coarse k-mesh that avoids the points of high symmetry.", "VASP then ran HSE06 on one of the defect's structures and on the perfect cell, with the atoms held. Those are the states that were stable in r²SCAN or might become so, and the hybrid hasn't tested any other charge. The valence-band top is the perfect cell's highest level, moved by r²SCAN's step from its k-point to the true top, and the gap of 0.2 eV is HSE06's by our DFT code.", "Only its likeliest places were calculated, so a lower one may have been missed. Only the nearest neighbours are listed, so longer bonds may be left out.", "A shallow level's depth isn't the hybrid's own, since the model takes its mass and permittivity from the study in r²SCAN.", "The remaining notes are on the crystal's structure and ground state.", "A real form can lie above another if it is made at high pressure or temperature. DFT can also misrank two forms, as r²SCAN puts rutile above anatase, and hcp Co above bcc."], "caution": "Some of these results are doubtful; see the notes after them.", "values": {"host_band_gap_eV": 0.23, "stable_charges": [0, -1], "further_charges_may_be_stable": true, "transition_levels": [{"charges": "0/-1", "above_valence_band_eV": 0.0, "below_conduction_band_eV": 0.23, "kind": "shallow acceptor"}]}, "structure": {"origin_choice": 2, "cell": {"a": 3.961, "c": 6.266}, "sites": [["Mg", "2c", 0.25, 0.25, 0.3209], ["Cu", "2a", 0.75, 0.25, 0], ["As", "2c", 0.25, 0.25, 0.7466]], "relaxed_in": "r²SCAN", "starting_structure": "a calculated one from the Materials Project"}, "ground_state": {"method": "r²SCAN", "program": "our DFT code", "energy_above_hull_meV_per_atom": 22, "magnetic_order": "none"}, "notes_on_the_results": {"notes": ["As the Fermi level rises through the gap, the defect's charge goes from 0 to −1. (0/−1) is shallow: no supercell had that charge, and a hydrogen-like model with a calculated band mass of 0.26 free-electron masses binds it by under 0.01 eV. No positive state was found to be stable in the gap.", "Counting from the valence-band top, the study from r²SCAN's energies, in the same gap, has (0/−1) shallow, under 0.01 eV from the valence-band top by a hydrogen-like model.", "At a charge of −1, it has 1 As at 2.32 Å and 4 Mg at 2.37 to 2.77 Å, and one As atom has moved 1.0 Å away from it.", "No run was made at a charge of 0, so a deeper state there isn't ruled out. No run was made at a positive charge, since the search stops where PBEsol shows no level of the defect's own for more holes, so such a state isn't ruled out.", "The remaining notes are on the crystal's structure and ground state.", "Another structure of this formula, in space group Pnma, lies 7 meV per atom below the crystal.", "In r²SCAN, a gap as narrow as this crystal's is often half the real one, or less."], "on_the_method": {"known_error": "This sort of defect wasn't checked systematically, but donors' levels deeper than 0.1 eV were 0.3 eV from measured ones on average, and anion vacancies' 0.5 eV."}}, "run_times": {"this_property": ["Our DFT code, r²SCAN single point (6 atoms, 96 k-points): 6 s on 4 vCPUs (AMD EPYC).", "Our DFT code, HSE06 single point with band energies, 2 runs (6 atoms, 245 k-points, bands at 5 k-points): 74 s to 1.7 min each on 16 vCPUs (AMD EPYC).", "Our DFT code, r²SCAN single point with band energies (6 atoms, 216 k-points, bands at 4 k-points): 7 s on 4 vCPUs (AMD EPYC).", "Our DFT code, r²SCAN DFPT permittivity and Born charges with their ground state (6 atoms, 108 k-points): 3.4 min on 4 vCPUs (AMD EPYC).", "Our DFT code, r²SCAN DFPT Γ-point phonons with their ground state (6 atoms, 108 k-points): 4.2 min on 4 vCPUs (AMD EPYC).", "pydefect, finite-size charge corrections, 10 runs: 2 to 3 s each on 4 vCPUs (AMD EPYC), summing to 21 s.", "Its runs, timed or not, include those on the perfect crystal, and the semilocal search for the defect's structures."]}}